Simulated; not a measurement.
{"formula": "Na3AuIn2", "space_group": "Fd-3m", "property": "optical response and colour of a metal", "method": {"name": "r²SCAN", "program": "dft", "known_error": "In our tests on 21 metals, its reflectance near 633 nm missed the measured one by 4 percentage points in the median, but by 19 to 28 in copper, TiN and AuAl₂, and in an earlier test by 38 in VN."}, "notes": ["The spectrum is that of independent particles, without local fields or spin–orbit coupling. The free electrons' damping isn't calculated, but taken as 0.1 eV. The transitions between bands are smeared by 0.1 eV, and their lifetimes, which would smooth peaks and dips, are left out.", "A reflectance is a flat surface's at normal incidence, and the colour is that of its mirror reflection in daylight. They and ε are means over polarisations. The film is free-standing and has that mean ε, and the sunlight is AM1.5G. The sphere is far smaller than the wavelength, and a value for a range is a mean over photon energy. The dip is the lowest clear local minimum from 390 to 750 nm, and its place is only rough.", "The lowest plasmon is taken as the first energy at which ε₁ rises through zero with an ε₂ under 2, or under 5 if that zero is sharp. The strongest peak of energy loss can lie far higher. Over 8 eV ε₁ often grazes zero, so the plasmon can be many eV wide, and another zero could have counted. Its energy hasn't been tested against measurement."], "values": {"unscreened_plasma_energy_of_free_electrons_eV": 2.58, "lowest_plasmon_eV": 9.05, "interband_onset_eV": null, "reflectance_percent": {"450 nm": 53, "550 nm": 54, "633 nm": 65, "650 nm": 66}, "permittivity_at_633_nm": {"ε1": -9.8, "ε2": 14}, "dip_in_reflectance": {"wavelength_nm": 430, "reflectance_percent": 50}, "interband_ε2": {"0.5 eV": 66, "0.75 eV": 48, "1 eV": 46, "1.25 eV": 25, "1.5 eV": 21, "2 eV": 13, "3 eV": 11, "5 eV": 2.3}, "plasmonic_quality_−ε1/ε2_at_633_nm": 0.7, "colour_CIELAB": {"L*": 80, "a*": 6, "b*": 4, "C*": 7}, "sunlight_absorbed_by_an_opaque_piece_percent": 37, "daylight_through_a_10_nm_film_percent": 35, "absorption_of_a_small_sphere_in_water_um2_per_um3": {"400 to 700 nm": 22, "700 to 1350 nm": 5.5}, "mean_interband_ε2_from_800_to_2500_nm": 39}, "structure": {"origin_choice": 2, "cell": {"a": 13.513}, "sites": [["Na", "48f", 0.4198, 0.125, 0.125], ["Au", "16c", 0, 0, 0], ["In", "32e", 0.2083, 0.2083, 0.2083]], "relaxed_in": "r²SCAN", "starting_structure": "a measured one from the Crystallography Open Database"}, "ground_state": {"method": "r²SCAN", "program": "dft", "energy_above_hull_meV_per_atom": 4, "magnetic_order": "none"}, "notes_on_the_results": {"notes": ["With the transitions between bands, the lowest plasmon lies at 9.05 eV, where the mean ε₁ rises through zero and ε₂, with the free electrons' part, is 0.69.", "The mean ε₂ of the transitions between bands is already over 1 at 0.3 eV, the lowest energy that is looked at, so no onset is given. A clear window, in which it stays under 1 just above the plasmon, is looked for only where the plasmon lies under 5 eV.", "The absorption of a small sphere of it in water has no strong, clear peak between 0.5 and 5 eV, but rises to 227 μm² per μm³ by 5 eV. The sphere's plasmon needs ε₁ near −3.5 and a small ε₂."]}, "run_times": {"this_property": ["r²SCAN single point with independent-particle optics (24 atoms, 5×5×5 k-mesh, 314 bands, k·p interpolation between the k-points): 2.1 min on 4 vCPUs (AMD EPYC)."]}}